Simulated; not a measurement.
{"formula": "YRh2Ga3", "space_group": "Cmcm", "property": "electric field gradients and quadrupole couplings", "method": {"name": "r²SCAN", "program": "dft", "known_error": "In our tests on 74 crystals, 83 quadrupole couplings of various elements lay typically 10% from the measured ones, and within 25% four times in five, though small ones can be far off."}, "notes": ["The gradients are for atoms at rest. Vzz is the tensor's principal value of largest size. A coupling is the size of eQVzz/h, for the isotope's tabulated quadrupole moment Q (Stone, IAEA, INDC(NDS)-0833, 2021). A site's number counts its element's sites in the structure's order."], "caution": "Some of these results are doubtful; see the notes after them.", "structure": {"cell": {"a": 9.279, "b": 7.853, "c": 5.65}, "sites": [["Y", "4c", 0, 0.1424, 0.25], ["Rh", "8e", 0.278, 0, 0], ["Ga", "4c", 0, 0.5214, 0.25], ["Ga", "8g", 0.1663, 0.7797, 0.25]], "relaxed_in": "r²SCAN", "starting_structure": "a calculated one from the Alexandria database"}, "values": {"sites": {"Y": {"Vzz_1e21_V_per_m2": -5.97, "asymmetry": 0.16}, "Rh": {"Vzz_1e21_V_per_m2": -4.5, "asymmetry": 0.81}, "Ga1": {"Vzz_1e21_V_per_m2": -9.01, "asymmetry": 0.71, "Vzz_axis": "along a", "isotope": "69Ga", "quadrupole_coupling_size_MHz": 37.2, "highest_NQR_line_MHz": 20.1}, "Ga2": {"Vzz_1e21_V_per_m2": -7.26, "asymmetry": 0.58, "Vzz_axis": "at 39° to its shortest bond (to Rh)", "isotope": "69Ga", "quadrupole_coupling_size_MHz": 30.0, "highest_NQR_line_MHz": 15.8}}}, "ground_state": {"method": "r²SCAN", "program": "dft", "energy_above_hull_meV_per_atom": 46, "magnetic_order": "none"}, "notes_on_the_results": {"notes": ["By Löwdin's projections, Ga1's p orbital along the axis of Vzz holds 0.82 electrons, and the two across it 0.72 each on average; Ga2's p orbital along the axis of Vzz holds 0.80 electrons, and the two across it 0.72 each on average. These counts move charge from anions to cations, so they compare only between sites with like neighbours, and to about 0.03 electron. In our tests an imbalance of under 0.2 electron followed the gradient poorly.", "At Y and Rh, a coarser mesh of k-points may change the gradient by up to a quarter, or by 0.04 × 10²¹ V/m² where it is small.", "Where the asymmetry is near 1, Vzz's sign and axis say little."]}, "run_times": {"this_property": ["r²SCAN single point with electric field gradients (12 atoms, 896 k-points): 20 s on 16 vCPUs (Intel Xeon).", "r²SCAN single point with electric field gradients (12 atoms, 420 k-points): 44 s on 4 vCPUs (Intel Xeon).", "r²SCAN single point (12 atoms, 420 k-points): 66 s on 4 vCPUs (Intel Xeon).", "Together these used 13 vCPU-minutes."]}}